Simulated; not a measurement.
{"formula": "K2NaTlF6", "space_group": "Fm-3m", "property": "Bader charges", "method": {"name": "r²SCAN, with Bader's analysis of the density", "program": "our DFT code", "known_error": "In our tests on over 100 crystals, our DFT code's and VASP's mean charges of an element differed by 0.01 e in the median, and by about 0.3 e at most, in perchlorates, where our DFT code's match a calculation with all the electrons."}, "notes": ["A Bader charge is not an oxidation state: in a salt it's usually smaller, and in an alloy it also counts how the atoms share the space.", "Our own script averages the atoms' charges, and gives any maximum of the density on a bond between two like atoms of a non-metal or metalloid to those atoms.", "The values leave out spin–orbit coupling.", "The remaining notes are on the crystal's structure and ground state.", "A real form can lie above another if it is made at high pressure or temperature. DFT can also misrank two forms, as r²SCAN puts rutile above anatase, and hcp Co above bcc.", "The gap of a halide in r²SCAN is typically 25 to 35% too narrow, by our tests."], "values": {"mean_charges_e": {"K": 0.91, "Na": 0.9, "Tl": 1.91, "F": -0.77}, "mean_basin_volumes_Å3": {"K": 21.1, "Na": 7.3, "Tl": 14.4, "F": 16.8}}, "structure": {"cell": {"a": 8.694}, "sites": [["K", "8c", 0.25, 0.25, 0.25], ["Na", "4a", 0, 0, 0], ["Tl", "4b", 0.5, 0.5, 0.5], ["F", "24e", 0.2525, 0, 0]], "relaxed_in": "r²SCAN", "starting_structure": "a calculated one from the Materials Project"}, "ground_state": {"method": "r²SCAN", "program": "our DFT code", "energy_above_hull_meV_per_atom": 21, "magnetic_order": "none"}, "notes_on_the_results": {"notes": ["The remaining notes are on the crystal's structure and ground state.", "Another structure of this formula, one from Alexandria in space group P2_1/c, lies 21 meV per atom below the crystal."]}, "run_times": {"this_property": ["Our DFT code, r²SCAN single point with Bader charges (10 atoms, 6×6×6 k-mesh): 7 s on 4 vCPUs (AMD EPYC)."]}}